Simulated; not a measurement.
{"formula": "La2TaIr3Si4", "space_group": "P-4m2", "property": "Bader charges", "method": {"name": "r²SCAN, with Bader's analysis of the density", "program": "our DFT code", "known_error": "In our tests on over 100 crystals, our DFT code's and VASP's mean charges of an element differed by 0.01 e in the median, and by about 0.3 e at most, in perchlorates, where our DFT code's match a calculation with all the electrons."}, "notes": ["Sites are numbered by element in the order of the structure's list, and are given only where an element's atoms differ by 0.05 e or more.", "A Bader charge is not an oxidation state: in a salt it's usually smaller, and in an alloy it also counts how the atoms share the space.", "Our own script averages the atoms' charges, and gives any maximum of the density on a bond between two like atoms of a non-metal or metalloid to those atoms.", "Electrons between the atoms, as in an electride, count as an atom's unless the density has a maximum there.", "The values leave out spin–orbit coupling."], "structure": {"cell": {"a": 4.179, "c": 10.476}, "sites": [["La", "2g", 0, 0.5, 0.2607], ["Ta", "1a", 0, 0, 0], ["Ir", "1b", 0.5, 0.5, 0], ["Ir", "2g", 0, 0.5, 0.6186], ["Si", "1c", 0.5, 0.5, 0.5], ["Si", "1d", 0, 0, 0.5], ["Si", "2g", 0, 0.5, 0.8552]], "relaxed_in": "r²SCAN", "starting_structure": "a calculated one from the Alexandria database"}, "values": {"mean_charges_e": {"La": 1.58, "Ta": 1.06, "Ir": -1.87, "Si": 0.35}, "charges_of_unlike_sites_e": {"Ir1": -1.47, "Ir2": -2.06, "Si1": 0.98, "Si2": 1.01, "Si3": -0.31}, "mean_basin_volumes_Å3": {"La": 19.8, "Ta": 16.0, "Ir": 24.1, "Si": 13.8}}, "ground_state": {"method": "r²SCAN", "program": "our DFT code", "energy_above_hull_meV_per_atom": 106, "magnetic_order": "none"}, "run_times": {"this_property": ["Our DFT code, r²SCAN single point with Bader charges (10 atoms, 486 k-points): 22 s on 4 vCPUs (AMD EPYC)."]}}